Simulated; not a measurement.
{"formula": "Ag2MgP2S6", "space_group": "C2/c", "property": "spin–orbit splittings at the band edges", "method": {"name": "r²SCAN with spin–orbit coupling", "program": "dft", "known_error": "In our tests on 11 semiconductors with no atom heavier than tellurium, r²SCAN's split-off energies were typically 5% under the measured ones (in Carrier and Wei, arXiv:cond-mat/0403409), while its gaps are usually too narrow, and its spin splittings have had only one test against measurement (Sakano et al., arXiv:1205.3005)."}, "notes": ["The bands, and so the gap, were made self-consistent with spin–orbit coupling, with no atom moved.", "The crystal has an inversion, which with time reversal keeps every level twofold, so no band's spins are split.", "Coordinates of k are in the reciprocal axes of the conventional cell.", "The remaining notes are on the crystal's structure and ground state.", "r²SCAN puts Cu's and Ag's filled d levels too high, so such a compound's gap is typically 0.6 to 1.1 eV too narrow, and can close."], "caution": "The crystal's structure or ground state is in some doubt; see the notes after the results.", "values": {"r²SCAN_gap_without_the_coupling_eV": 2.91, "r²SCAN_gap_with_the_coupling_eV": 2.89, "valence_top_at": "near k = (0.64, 0, −0.42)", "conduction_bottom_at": "near k = (0, 0, 0.17)", "valence_spin_splitting_meV": 0, "valence_spin_splitting_coefficient_α_eV_Å": 0, "conduction_spin_splitting_meV": 0, "conduction_spin_splitting_coefficient_α_eV_Å": 0}, "structure": {"cell": {"a": 6.351, "b": 10.988, "c": 13.746, "beta": 98.8}, "sites": [["Ag", "8f", 0.0402, 0.0835, 0.3619], ["Mg", "4e", 0, 0.4183, 0.25], ["P", "8f", 0.0295, 0.2495, 0.8327], ["S", "8f", 0.0663, 0.4149, 0.6234], ["S", "8f", 0.1478, 0.1115, 0.622], ["S", "8f", 0.1526, 0.2775, 0.1253]], "relaxed_in": "r²SCAN", "starting_structure": "a calculated one from the Materials Project"}, "ground_state": {"method": "r²SCAN", "program": "dft", "energy_above_hull_meV_per_atom": 0, "magnetic_order": "none"}, "notes_on_the_results": {"notes": ["Without the coupling, the conduction edge at Γ has three levels within 111 meV. With it, the second pair of levels there lies 75 meV higher than the first, and the third 110 meV higher. The closest fit to one threefold level has a split-off energy of under 1 meV. That doesn't count as a value, since unrelated levels can fit so small an energy by chance.", "Without the coupling, the valence edge isn't a threefold level that lies clear of the other bands, so it gets no split-off energy.", "The remaining notes are on the crystal's structure and ground state.", "The crystal's relaxation moved far from the starting structure."]}, "run_times": {"this_property": ["r²SCAN+SOC single point with band energies (22 atoms, 32 k-points, with a search for the band edges over many further k-points): 26 s on 16 vCPUs (AMD EPYC)."]}}